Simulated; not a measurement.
{"formula": "Al2O3", "space_group": "R-3c", "property": "point defect", "of": {"defect": "Nb on Al's site"}, "method": {"name": "DD-RSH-CAM supercell at one k-point, with the atoms relaxed from where r²SCAN left them after a search in PBEsol, and corrected for its size, with r²SCAN's changes of energy in a larger supercell of 190 atoms", "program": "VASP 6.6.1, with our DFT code for the band gap and the permittivities, and pydefect 0.10.1 for the correction", "known_error": "Only four levels of V to Ni in semiconductors were checked, which were 0.5 eV from measured ones on average and up to 1.2; those tests had no larger supercell, no relaxation in the hybrid and no 4d or 5d guest. This method failed a later check on impurities of many sorts, though it would have passed without the cases in Ge. It missed 6 of 24 measured levels, and we allowed at most a fifth. With each missed one put at a band edge, it was off by 19% of the gap on average, and a guess of mid-gap by 28%. That leaves out 82 more, which it hadn't settled or hadn't been run for. Of the 17 in hosts other than Ge it missed 3, and was off by 14%, against that guess's 25%."}, "notes": ["Charges from +2 to −2 were calculated, in a supercell of 80 atoms whose images lie 9.5 Å apart. There, at one mean-value k-point, away from Γ, VASP relaxed 24 defect structures with PBEsol, and then, with r²SCAN, the best at each charge that the defect held. A relaxation stops, often at its first step in the second functional, once it is predicted to gain under 4 meV more in the first or 8 meV in the second, and that gain is counted. One that runs out of steps may have up to 50 meV left. The size correction (after Kumagai and Oba) uses a static permittivity of 9.3 to 11.3 by axis.", "Where Nb has a partly filled d or f shell, its levels are less sure, since its starting structures and spins come from semilocal functionals, and a hybrid too can misplace such a shell.", "Each charge's spin was chosen at a k-point that splits degenerate levels, and in PBEsol unless another came close there, so a higher one may be the true one. Only the nearest neighbours are listed, so longer bonds may be left out.", "In our tests on nine oxides of Zn, Cd or main-group metals, DD-RSH-CAM's gap was always wider than the measured one, by 0.7 eV on average. So this gap may be too wide, and levels may lie nearer one edge or both than is given.", "The remaining notes are on the crystal's structure and ground state.", "The gap in r²SCAN is typically 20 to 30% too narrow, by our tests."], "caution": "Some of these results are doubtful; see the notes after them.", "structure": {"cell": {"a": 4.759, "c": 12.995}, "sites": [["Al", "12c", 0, 0, 0.1481], ["O", "18e", 0.3064, 0, 0.25]], "relaxed_in": "r²SCAN", "starting_structure": "a measured one from the Crystallography Open Database"}, "values": {"host_band_gap_eV": 10.05, "stable_charges": [2, 1, 0, -1, -2], "transition_levels": [{"charges": "+2/+1", "above_valence_band_eV": 4.38, "below_conduction_band_eV": 5.67}, {"charges": "+1/0", "above_valence_band_eV": 5.67, "below_conduction_band_eV": 4.38}, {"charges": "0/-1", "above_valence_band_eV": 8.03, "below_conduction_band_eV": 2.02}, {"charges": "-1/-2", "above_valence_band_eV": 9.47, "below_conduction_band_eV": 0.58}], "capture_of_a_carrier": {"charge_before": 2, "captures": "electron", "zero_phonon_line_eV": 5.67, "relaxation_energy_eV": 1.24, "mean_phonon_energy_meV": 104, "huang_rhys_factor": 12.0, "classical_barrier_to_nonradiative_capture_eV": 3.94, "emission_peak_if_radiative_eV": 4.43, "emission_width_at_300_K_eV": 0.86}}, "ground_state": {"method": "r²SCAN", "program": "our DFT code", "energy_above_hull_meV_per_atom": 0, "magnetic_order": "none"}, "notes_on_the_results": {"notes": ["VASP then relaxed the perfect cell and five of the defect's structures in DD-RSH-CAM, on the same lattice. The perfect cell's atoms hardly moved. The valence-band top is the perfect cell's highest level, moved by r²SCAN's step from its k-point to the true top. The gap of 10.05 eV is DD-RSH-CAM's by our DFT code on r²SCAN's structure, less the 0.01 eV by which relaxing narrowed it at the cell's k-point. DD-RSH-CAM's share of exact exchange falls from 100% at short range to 33% at long range, which is the inverse of the crystal's electronic permittivity, and is half way between at 0.3 Å.", "With r²SCAN, VASP also relaxed the states that are stable or nearly so in a larger supercell, of 190 atoms whose images lie 12.7 Å apart, and corrected them likewise. That changed their energies by 0.00 eV at +2, −0.01 eV at +1, −0.07 eV at 0, −0.23 eV at −1 and −0.26 eV at −2. DD-RSH-CAM wasn't run in that cell, and its energies at those charges are given the same changes. A still larger cell might move a level by up to as much again, either way.", "As the Fermi level rises through the gap, the defect's charge goes from +2 to +1, then 0, then −1, then −2. (+2/+1) lies 4.38 eV above the valence-band top and 5.67 eV below the conduction-band bottom. (+1/0) lies 5.67 eV above the valence-band top and 4.38 eV below the conduction-band bottom. (0/−1) lies 8.03 eV above the valence-band top and 2.02 eV below the conduction-band bottom. (−1/−2) lies 9.47 eV above the valence-band top and 0.58 eV below the conduction-band bottom.", "Counting from the valence-band top, the study from r²SCAN's energies, in HSE06's gap of 8.1 eV, has (+2/+1) at 3.58 eV; (+1/0) at 4.71 eV; (0/−1) at 6.81 eV. That puts (+2/+1) 4.51 eV, (+1/0) 3.39 eV and (0/−1) 1.28 eV below HSE06's conduction-band bottom.", "At a charge of +2, it has 6 O at 1.89 to 2.06 Å, where Al had 6 O at 1.86 to 1.97 Å. At a charge of +1, with one unpaired electron and 90% of the atoms' spin on one Nb, it has 6 O at 1.92 to 2.10 Å, where Al had 6 O at 1.86 to 1.97 Å. At a charge of 0, with two unpaired electrons and 93% of the atoms' spin on one Nb, it has 6 O at 2.04 to 2.14 Å, where Al had 6 O at 1.86 to 1.97 Å. At a charge of −1, with one unpaired electron and 91% of the atoms' spin on one Nb, it has 6 O at 2.11 to 2.18 Å, where Al had 6 O at 1.86 to 1.97 Å. At a charge of −2, with two unpaired electrons and 92% of the atoms' spin on one Nb, it has 6 O at 2.19 Å and 1 Al at 2.46 Å, where Al had 6 O at 1.86 to 1.97 Å and 1 Al at 2.65 Å.", "The defect's own relaxation in DD-RSH-CAM gained 0.06 eV at +2, 0.05 eV at +1, 0.04 eV at 0, 0.03 eV at −1 and 0.02 eV at −2.", "At a charge of +2 the defect can capture an electron from the conduction-band bottom, which frees 5.67 eV. The atoms then move, by 1.1 amu^½ Å in mass-weighted distance, and give 1.24 eV to phonons, so the emission peaks at 4.43 eV. Of that relaxation, 0.53 eV is the correction for the cell's size, mostly for the ions' polarisation beyond it. The motion and its forces are only those within the cell. By the forces that set off that motion, the phonons' mean energy is 104 meV, and so the Huang–Rhys factor is 12. That makes the band 0.85 eV wide at half its height in the cold, and 0.86 eV at 300 K. The two states' parabolas cross 3.9 eV up, which is the classical barrier to capture without light. Any error in DD-RSH-CAM's gap passes into these energies. Stiff modes rule the phonons' mean energy, so the Huang–Rhys factor is a lower bound. This isn't the light of a transition within Nb's own d or f shells, which wasn't calculated. This hybrid's light wasn't checked against measurement.", "The functionals r²SCAN, HSE06 and DD-RSH-CAM agree that this defect can turn positive (a donor level) or negative (an acceptor level), but not on its charges: in r²SCAN it is stable at a charge of +2, +1, 0 and −1; in HSE06 and DD-RSH-CAM at +2, +1, 0, −1 and −2. A level counts here however deep it is, and needn't dope the crystal. Of the levels that can be compared, (−1/−2) differs most: HSE06 and DD-RSH-CAM put it 100% and 94% of the way up their gaps, and differ by 6% of the gap. These results aren't independent: each hybrid starts from r²SCAN's structures and spins and tries no other charge, and r²SCAN takes HSE06's band edges.", "Across a series of dopants on Al's site in this crystal, r²SCAN, HSE06 and DD-RSH-CAM agree on the trend of the levels that all three give as values. Among 5 dopants, 13 pairs of those levels have the same charges and lie at least 5% of the gap apart in some functional, and all three put 13 of these pairs in the same order. That leaves out any level that one of them doesn't settle, on which they may agree less. On whether a dopant can turn positive, negative, both or neither anywhere in the gap, they agree for 6 of the 6 whose stable charges all three give."]}, "run_times": {"this_property": ["Our DFT code, r²SCAN DFPT permittivity and Born charges with their ground state (10 atoms, 100 k-points, further k-points of its own for the field's response): 6 s on 4 vCPUs (AMD EPYC 9R45).", "Our DFT code, RPA@r²SCAN dielectric matrix at one q-point with its ground state (10 atoms, 9 k-points, 763 empty bands, 150 eV screening cutoff): 12 s on 4 vCPUs (Intel Xeon).", "Our DFT code, DD-RSH-CAM single point (10 atoms, 4×4×4 k-mesh): 7 s on 16 vCPUs (AMD EPYC).", "Our DFT code, DD-RSH-CAM's screened stand-in single point with band energies (10 atoms, 4×4×4 k-mesh, bands at 1 k-point): 6 s on 16 vCPUs (AMD EPYC).", "Our DFT code, r²SCAN single point (10 atoms, 100 k-points): 6 s on 4 vCPUs (Intel Xeon).", "Our DFT code, HSE06 single point with band energies (10 atoms, 4×4×4 k-mesh, bands at 1 k-point): 9 s on 16 vCPUs (AMD EPYC).", "Our DFT code, r²SCAN single point with band energies (10 atoms, 6×6×6 k-mesh, bands at 4 k-points): 5 s on 4 vCPUs (Intel Xeon).", "Our DFT code, r²SCAN DFPT Γ-point phonons, permittivity and Born charges with their ground state (10 atoms, 100 k-points, further k-points of its own for the field's response): 9 s on 16 vCPUs (AMD EPYC).", "pydefect, finite-size charge corrections, 30 runs: 2 to 3 s each on 4 vCPUs (AMD EPYC), summing to 77 s.", "Its runs, timed or not, include those on the perfect crystal, and the semilocal search for the defect's structures."]}}